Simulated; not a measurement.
{"material": "NiGa on AlAs(001)", "family": "semiconductors under one contact", "design": {"semiconductor": "AlAs", "face": "(001)", "contact": "NiGa"}, "name": "NiGa on AlAs(001)", "semiconductor": "AlAs", "semiconductor_face": "(001)", "contact": "NiGa", "contact_structure": "CsCl type", "contact_space_group": "Pm-3m", "spin": "none, so any magnetic order is left out", "terminating_element": null, "segregated_element": null, "method": "Periodic cells of alternating semiconductor and contact, each with two interfaces and its own orientation of the contact, which takes the strain. The learned potential PET-MAD chose each cell's endings and arrangement. Our DFT code then relaxed all but the semiconductor's middle in r²SCAN (PAW, 480 eV). A barrier joins r²SCAN's Fermi level to the bulk's HSE06 band edges through the electrostatic potential in that middle, with spin–orbit coupling in the valence edge. It and the interface energy are means of the cell's two interfaces. The interface energy is against the bulk semiconductor and the strained contact, whose strain energy is the learned potential's, at the chemical potentials given, which are in the middle of any range that is left free, and against the pure element for any added atoms. That with no reservoir has each cell at the potentials that favour it least, of those that the two crystals allow. A relaxation has settled once its forces are under 0.12 eV/Å and the next step promises under 0.03 eV, or once they are under 0.35 eV/Å and two steps have gained under 0.03 eV.", "check_against_measurements": {"summary": "The calculated electron barriers were compared with 84 published values, for cleanly laid metals and a few silicides on 16 semiconductors, and their difference between two semiconductors under one contact was 0.42 eV off (root mean square), or 0.38 eV without two partly finished cases. Diamond, SiC, GaN and ZnO were then set aside, as their barriers had been 0.6 to 1.2 eV off in separate checks of changing the contact, and on the other eleven it was 0.30 eV off, against 0.58 eV for predicting none, with barriers that were 0.16 eV too low on average, and nearly 0.4 eV on ZnS, ZnTe and CdTe. The difference between two contacts on one III–V crystal was worse than predicting none, and so was that between two nitrides or other such compounds on Si or Ge. On Ge, counting a later comparison, six of the seven contacts that were calculated under 0.35 eV measure 0.49 to 0.60. The ordered alloys, InAs, GaSb, AlSb, AlP, BP, BAs, BeTe, CdSe, the polar faces of CdS, compound contacts on any of these but Si and Ge, hole barriers, interface energies and the effect of changing the face are unchecked.", "properties": {"electron barrier": {"bar": "missed, with an error in a change of 0.42 eV, against a bar of 0.40 and 1.50 for predicting no change, once two partly finished cases are counted", "least_change_taken_as_resolved": "0.45 eV"}}, "failed": {"a barrier's change between two contacts on one III–V crystal": "an error in a change of 0.22 eV, against a bar of 0.40 and 0.17 for predicting no change", "a barrier's change between two nitrides or other such compounds on Si or Ge": "an error in a change of 0.36 eV, against a bar of 0.40 and 0.26 for predicting no change"}}, "notes": ["arsenic's chemical potential is against its layers as r²SCAN relaxed them, which lie much further apart than in grey arsenic", "every interface is clean and at 0 K; the search lets the outer 3 to 4 Å of each crystal mix, which for a reactive metal can take up most or all of the contact, as that may be only 11 Å thick", "the search is short and can miss the lowest arrangement, and the barriers have no image lowering or band bending", "the k-mesh is shifted to leave out the zone's centre, so states at a band's very edge aren't sampled; a negative barrier means that the Fermi level lies in the band, and its size is rough", "VASP supplied the band edges' small steps from the k-mesh to the true extrema, and the spin–orbit shift"], "caution": "Some of these results are doubtful; see the notes after them.", "electron_barrier_eV": 0.94, "hole_barrier_eV": 1.05, "hse06_band_gap_eV": 1.99, "interface_energy_J_per_m2": 1.05, "interface_energy_with_no_reservoir_J_per_m2": 1.28, "values_are": "means over the cells", "cells_without_a_result": 0, "barrier_standard_error_eV": 0.12, "barrier_standard_error_is": "from these cells' scatter", "chemical_potentials_against_the_elements_eV": {"Al": -0.63, "As": -0.63, "Ni": -0.36, "Ga": -0.36}, "cells": [{"contact_face": "(100)", "contact_strains_percent": [-1.4, -1.4], "area_angstrom2": 64.4, "formula": "Al33As36Ga32Ni35", "electron_barrier_eV": 0.82, "hole_barrier_eV": 1.17, "interface_energy_J_per_m2": 0.85, "rough_electron_barriers_at_the_semiconductors_upper_and_lower_faces_from_the_field_in_its_middle_eV": [0.92, 0.72], "k_mesh": [4, 4, 1], "largest_force_eV_per_angstrom": 0.028, "relaxation_settled": true, "thickest_mixed_layer_angstrom": 0.0, "contact_atoms": 67, "contact_atoms_over_3.6_angstrom_from_the_semiconductors": 46, "structure_from_the_learned_potential": {"lattice_angstrom": [[8.028, 0.0, 0.0], [0.0, 8.028, 0.0], [0.01, -4.009, 36.768]], "species": ["Ni", "Ni", "Ni", "Ni", "Ni", "Ni", "Ni", "Ni", "Ga", "Ga", "Ga", "Ga", "Ga", "Ga", "Ga", "Ga", "Ni", "Ni", "Ni", "Ni", "Ni", "As", "As", "As", "As", "Al", "Al", "Al", "Al", "Al", "As", "As", "As", "As", "Al", "Al", "Al", "Al", "As", "As", "As", "As", "Al", "Al", "Al", "Al", "As", "As", "As", "As", "Al", "Al", "Al", "Al", "As", "As", "As", "As", "Al", "Al", "Al", "Al", "As", "As", "As", "As", "Al", "Al", "Al", "Al", "As", "As", "As", "As", "Al", "Al", "Al", "Al", "As", "As", "As", "As", "Al", "Al", "Al", "Al", "As", "As", "As", "As", "Ni", "Ni", "Ni", "Ni", "Ni", "Ni", "Ga", "Ga", "Ga", "Ga", "Ga", "Ga", "Ga", "Ga", "Ni", "Ni", "Ni", "Ni", "Ni", "Ni", "Ni", "Ni", "Ga", "Ga", "Ga", "Ga", "Ga", "Ga", "Ga", "Ga", "Ni", "Ni", "Ni", "Ni", "Ni", "Ni", "Ni", "Ni", "Ga", "Ga", "Ga", "Ga", "Ga", "Ga", "Ga", "Ga"], "cartesian_positions_angstrom": [[6.017, 2.005, -15.487], [6.018, 6.019, -15.435], [2.002, 2.006, -15.381], [2.001, 6.019, -15.394], [4.006, 8.001, -15.344], [-0.001, 4.038, -15.338], [-0.002, 8.0, -15.337], [4.006, 4.039, -15.342], [7.982, 2.007, -13.967], [4.052, 2.006, -13.969], [6.016, 8.029, -13.928], [6.016, 4.009, -13.928], [3.986, 6.021, -13.895], [0.019, 6.02, -13.892], [2.002, 4.06, -13.822], [2.002, 7.979, -13.823], [4.095, 3.951, -12.519], [4.092, 0.064, -12.52], [7.939, 3.951, -12.516], [7.94, 0.064, -12.517], [2.002, 2.007, -12.494], [0.022, 6.022, -11.306], [3.984, 6.022, -11.308], [4.135, 2.008, -11.162], [7.901, 2.009, -11.159], [6.016, 4.425, -11.083], [6.017, 7.618, -11.086], [2.005, 2.005, -9.902], [2.003, 6.018, -9.848], [6.016, 2.004, -9.444], [6.02, 4.21, -8.552], [6.021, 7.826, -8.552], [2.006, 0.006, -8.501], [2.005, 4.004, -8.5], [8.024, 4.033, -7.103], [8.024, 8.01, -7.104], [4.015, 4.032, -7.104], [4.015, 8.007, -7.105], [4.015, 6.019, -5.673], [4.029, 2.006, -5.705], [8.026, 6.021, -5.673], [8.012, 2.007, -5.704], [6.021, 2.007, -4.257], [6.021, 6.021, -4.257], [2.007, 2.007, -4.257], [2.007, 6.021, -4.257], [6.021, 4.014, -2.838], [6.021, 0.0, -2.838], [2.007, 4.014, -2.838], [2.007, 0.0, -2.838], [0.0, 0.0, -1.419], [0.0, 4.014, -1.419], [4.014, 0.0, -1.419], [4.014, 4.014, -1.419], [0.0, 2.007, 0.0], [0.0, 6.021, 0.0], [4.014, 2.007, 0.0], [4.014, 6.021, 0.0], [2.007, 6.021, 1.419], [2.007, 2.007, 1.419], [6.021, 6.021, 1.419], [6.021, 2.007, 1.419], [2.007, 0.0, 2.838], [2.007, 4.014, 2.838], [6.021, 0.0, 2.838], [6.021, 4.014, 2.838], [4.014, 4.014, 4.257], [4.014, 0.0, 4.257], [8.028, 4.014, 4.257], [8.028, 0.0, 4.257], [4.014, 6.02, 5.68], [4.014, 2.006, 5.68], [8.028, 6.02, 5.688], [8.028, 2.006, 5.688], [6.016, 6.022, 7.1], [6.016, 2.007, 7.1], [2.013, 6.021, 7.1], [2.013, 2.006, 7.1], [2.047, 4.013, 8.527], [5.981, 4.013, 8.527], [2.045, 8.027, 8.529], [5.983, 8.027, 8.529], [0.0, 4.014, 9.847], [-0.0, 8.028, 9.854], [4.014, 4.016, 10.015], [4.014, 0.002, 10.014], [0.004, 6.017, 11.288], [0.003, 2.009, 11.288], [4.016, 6.022, 11.399], [4.016, 2.009, 11.399], [0.003, 8.028, 12.617], [0.003, 4.014, 12.63], [6.095, 2.006, 12.668], [6.096, 6.019, 12.667], [1.934, 6.016, 12.67], [1.934, 2.004, 12.67], [5.962, 8.025, 13.962], [2.069, 8.024, 13.961], [5.96, 4.012, 13.964], [2.071, 4.01, 13.963], [4.016, 6.017, 13.969], [4.015, 2.003, 13.97], [-0.001, 2.003, 14.13], [0.0, 6.021, 14.129], [5.974, 2.006, 15.488], [2.056, 2.004, 15.479], [2.058, 6.021, 15.478], [5.975, 6.022, 15.485], [4.017, 8.026, 15.509], [4.018, 4.013, 15.51], [0.003, 4.013, 15.532], [0.003, 8.026, 15.535], [4.013, 2.006, 16.986], [2.012, 8.029, 16.958], [4.019, 6.021, 16.987], [2.011, 4.011, 16.957], [0.007, 2.007, 16.962], [6.023, 8.025, 16.964], [0.002, 6.02, 16.962], [6.024, 4.017, 16.963], [2.007, 2.008, 18.459], [0.014, 8.025, 18.423], [2.006, 6.021, 18.436], [0.015, 4.017, 18.422], [6.03, 2.008, 18.439], [4.008, 8.026, 18.432], [6.03, 6.022, 18.463], [4.009, 4.018, 18.43], [4.015, 2.009, 19.9], [2.01, 8.021, 19.934], [3.997, 6.022, 19.914], [2.01, 4.024, 19.934], [0.009, 2.009, 19.899], [6.028, 8.038, 19.903], [0.026, 6.022, 19.913], [6.028, 4.006, 19.902]]}, "structure_relaxed_in_r2scan": {"lattice_angstrom": [[8.028, 0.0, 0.0], [0.0, 8.028, 0.0], [0.01, -4.011, 36.766]], "species": ["Ni", "Ni", "Ni", "Ni", "Ni", "Ni", "Ni", "Ni", "Ga", "Ga", "Ga", "Ga", "Ga", "Ga", "Ga", "Ga", "Ni", "Ni", "Ni", "Ni", "Ni", "As", "As", "As", "As", "Al", "Al", "Al", "Al", "Al", "As", "As", "As", "As", "Al", "Al", "Al", "Al", "As", "As", "As", "As", "Al", "Al", "Al", "Al", "As", "As", "As", "As", "Al", "Al", "Al", "Al", "As", "As", "As", "As", "Al", "Al", "Al", "Al", "As", "As", "As", "As", "Al", "Al", "Al", "Al", "As", "As", "As", "As", "Al", "Al", "Al", "Al", "As", "As", "As", "As", "Al", "Al", "Al", "Al", "As", "As", "As", "As", "Ni", "Ni", "Ni", "Ni", "Ni", "Ni", "Ga", "Ga", "Ga", "Ga", "Ga", "Ga", "Ga", "Ga", "Ni", "Ni", "Ni", "Ni", "Ni", "Ni", "Ni", "Ni", "Ga", "Ga", "Ga", "Ga", "Ga", "Ga", "Ga", "Ga", "Ni", "Ni", "Ni", "Ni", "Ni", "Ni", "Ni", "Ni", "Ga", "Ga", "Ga", "Ga", "Ga", "Ga", "Ga", "Ga"], "cartesian_positions_angstrom": [[6.018, 2.005, -15.465], [6.017, 6.019, -15.39], [2.003, 2.006, -15.349], [2.003, 6.02, -15.364], [4.014, 8.002, -15.35], [-0.008, 4.037, -15.353], [-0.008, 8.002, -15.352], [4.014, 4.037, -15.35], [7.974, 2.006, -13.966], [4.06, 2.006, -13.967], [6.018, 8.035, -13.933], [6.018, 4.004, -13.934], [3.982, 6.02, -13.899], [0.024, 6.02, -13.899], [2.002, 4.052, -13.842], [2.002, 7.988, -13.842], [4.089, 3.956, -12.521], [4.089, 0.056, -12.521], [7.945, 3.956, -12.515], [7.945, 0.056, -12.516], [2.001, 2.006, -12.486], [0.017, 6.02, -11.306], [3.988, 6.02, -11.305], [4.143, 2.006, -11.183], [7.89, 2.006, -11.185], [6.015, 4.45, -11.098], [6.014, 7.59, -11.098], [2.005, 2.006, -9.918], [2.003, 6.019, -9.862], [6.015, 2.006, -9.463], [6.019, 4.214, -8.549], [6.019, 7.824, -8.549], [2.004, 0.007, -8.498], [2.003, 4.004, -8.498], [8.02, 4.029, -7.111], [8.02, 8.011, -7.112], [4.017, 4.029, -7.113], [4.017, 8.011, -7.113], [4.015, 6.02, -5.671], [4.025, 2.006, -5.696], [8.026, 6.02, -5.67], [8.015, 2.006, -5.696], [6.021, 2.007, -4.257], [6.021, 6.021, -4.257], [2.007, 2.007, -4.257], [2.007, 6.021, -4.257], [6.021, 4.014, -2.838], [6.021, 0.0, -2.838], [2.007, 4.014, -2.838], [2.007, 0.0, -2.838], [0.0, 0.0, -1.419], [0.0, 4.014, -1.419], [4.014, 0.0, -1.419], [4.014, 4.014, -1.419], [0.0, 2.007, 0.0], [0.0, 6.021, 0.0], [4.014, 2.007, 0.0], [4.014, 6.021, 0.0], [2.007, 6.021, 1.419], [2.007, 2.007, 1.419], [6.021, 6.021, 1.419], [6.021, 2.007, 1.419], [2.007, 0.0, 2.838], [2.007, 4.014, 2.838], [6.021, 0.0, 2.838], [6.021, 4.014, 2.838], [4.014, 4.014, 4.257], [4.014, 0.0, 4.257], [8.028, 4.014, 4.257], [8.028, 0.0, 4.257], [4.015, 6.021, 5.674], [4.015, 2.007, 5.674], [8.029, 6.021, 5.687], [8.029, 2.007, 5.688], [6.014, 6.021, 7.11], [6.014, 2.007, 7.111], [2.016, 6.021, 7.11], [2.016, 2.007, 7.111], [2.051, 4.014, 8.534], [5.983, 4.015, 8.534], [2.05, 8.028, 8.534], [5.984, 8.027, 8.534], [0.003, 4.015, 9.865], [0.003, 8.029, 9.867], [4.017, 4.015, 10.042], [4.017, 0.001, 10.042], [0.002, 6.021, 11.302], [0.004, 2.009, 11.299], [4.017, 6.021, 11.416], [4.02, 2.008, 11.413], [0.005, 8.028, 12.609], [0.006, 4.015, 12.613], [6.098, 2.009, 12.66], [6.094, 6.021, 12.658], [1.938, 6.021, 12.663], [1.941, 2.008, 12.657], [5.973, 8.029, 13.956], [2.066, 8.028, 13.953], [5.972, 4.014, 13.958], [2.066, 4.014, 13.955], [4.02, 6.021, 13.979], [4.021, 2.008, 13.975], [0.004, 2.007, 14.133], [0.002, 6.022, 14.135], [5.973, 2.007, 15.493], [2.068, 2.007, 15.479], [2.065, 6.022, 15.49], [5.972, 6.022, 15.493], [4.02, 8.029, 15.468], [4.02, 4.014, 15.469], [0.006, 4.014, 15.517], [0.006, 8.03, 15.518], [4.014, 2.008, 16.977], [2.019, 8.036, 16.954], [4.024, 6.022, 16.975], [2.018, 4.007, 16.954], [0.012, 2.008, 16.953], [6.02, 8.025, 16.96], [-0.002, 6.022, 16.951], [6.021, 4.019, 16.959], [2.007, 2.009, 18.44], [0.017, 8.026, 18.447], [2.005, 6.022, 18.384], [0.017, 4.018, 18.446], [6.034, 2.009, 18.401], [4.008, 8.026, 18.458], [6.032, 6.022, 18.44], [4.008, 4.017, 18.456], [4.021, 2.009, 19.912], [2.012, 8.019, 19.939], [3.996, 6.022, 19.917], [2.012, 4.025, 19.939], [0.005, 2.009, 19.91], [6.027, 8.043, 19.902], [0.031, 6.022, 19.916], [6.027, 4.001, 19.902]]}}, {"contact_face": "(100)", "contact_strains_percent": [-1.4, -1.4], "area_angstrom2": 80.6, "formula": "Al41As41Ga45Ni48", "electron_barrier_eV": 1.06, "hole_barrier_eV": 0.93, "interface_energy_J_per_m2": 1.24, "k_mesh": [4, 4, 1], "largest_force_eV_per_angstrom": 0.069, "relaxation_settled": true, "thickest_mixed_layer_angstrom": 1.3, "contact_atoms": 93, "contact_atoms_over_3.6_angstrom_from_the_semiconductors": 59, "structure_from_the_learned_potential": {"lattice_angstrom": [[4.014, 8.028, 0.0], [-8.028, 4.014, 0.0], [-1.463, -4.201, 37.16]], "species": ["Ga", "Ga", "Ga", "Ga", "Ga", "Ga", "Ga", "Ga", "Ga", "Ga", "Ni", "Ni", "Ni", "Ni", "Ni", "Ni", "Ni", "Ni", "Ni", "Ni", "Ga", "Ga", "Ga", "Al", "Ga", "Al", "Al", "Ga", "Al", "Al", "Ni", "Al", "As", "As", "As", "As", "As", "Al", "Al", "Al", "Al", "Al", "As", "As", "As", "As", "As", "Al", "Al", "Al", "Al", "Al", "As", "As", "As", "As", "As", "Al", "Al", "Al", "Al", "Al", "As", "As", "As", "As", "As", "Al", "Al", "Al", "Al", "Al", "As", "As", "As", "As", "As", "Al", "Al", "Al", "Al", "Al", "As", "As", "As", "As", "As", "Al", "Al", "Al", "Al", "Al", "As", "As", "As", "As", "As", "Al", "Al", "Al", "Al", "Al", "As", "As", "As", "As", "As", "As", "Ni", "Ni", "Ni", "Ni", "Ni", "Ni", "Ni", "Ga", "Ga", "Ga", "Ga", "Ga", "Ga", "Ga", "Ga", "Ga", "Ga", "Ni", "Ni", "Ni", "Ni", "Ni", "Ni", "Ni", "Ni", "Ni", "Ni", "Ga", "Ga", "Ga", "Ga", "Ga", "Ga", "Ga", "Ga", "Ga", "Ga", "Ni", "Ni", "Ni", "Ni", "Ni", "Ni", "Ni", "Ni", "Ni", "Ni", "Ga", "Ga", "Ga", "Ga", "Ga", "Ga", "Ga", "Ga", "Ga", "Ga", "Ni", "Ni", "Ni", "Ni", "Ni", "Ni", "Ni", "Ni", "Ni", "Ni"], "cartesian_positions_angstrom": [[0.738, 9.218, -13.904], [-0.018, 3.565, -13.894], [-0.358, 0.782, -13.895], [0.363, 6.385, -13.906], [-5.558, 4.402, -13.858], [-5.117, 7.192, -13.863], [-4.752, 9.98, -13.878], [-2.0, 9.598, -13.856], [-2.439, 6.803, -13.852], [-2.885, 4.004, -13.834], [1.986, 7.584, -12.617], [1.606, 4.736, -12.534], [-1.677, 2.381, -12.48], [-6.707, 6.04, -12.424], [-1.267, 5.199, -12.428], [-3.089, 11.222, -12.384], [-0.868, 8.013, -12.344], [-4.491, 2.793, -12.251], [-3.498, 8.372, -12.254], [-3.981, 5.658, -12.108], [-0.369, 0.739, -11.098], [-4.744, 10.063, -11.086], [0.781, 9.107, -11.027], [-0.024, 3.546, -11.048], [0.376, 6.328, -11.029], [-2.77, 3.962, -10.914], [-5.27, 7.334, -10.884], [-5.632, 4.512, -10.82], [-2.332, 6.749, -10.75], [-2.004, 9.698, -10.584], [-1.601, 2.168, -9.789], [1.877, 6.167, -9.08], [-2.038, 8.03, -8.65], [-6.004, 3.686, -8.59], [-2.065, 4.136, -8.533], [-5.985, 7.828, -8.487], [2.0, 8.448, -8.298], [-0.041, 3.959, -7.159], [-4.056, 3.972, -7.13], [-3.966, 8.003, -7.11], [-0.091, 8.072, -7.092], [-7.945, 4.041, -7.102], [-0.028, 10.046, -5.645], [-4.009, 5.993, -5.692], [-4.012, 10.031, -5.702], [0.016, 2.014, -5.66], [0.01, 6.006, -5.734], [2.007, 6.021, -4.257], [-2.007, 2.007, -4.257], [-2.007, 6.021, -4.257], [-2.007, 10.034, -4.257], [-6.021, 6.021, -4.257], [2.007, 8.028, -2.838], [-2.007, 4.014, -2.838], [-2.007, 8.028, -2.838], [-6.021, 4.014, -2.838], [2.007, 4.014, -2.838], [-4.014, 8.028, -1.419], [4.014, 8.028, -1.419], [0.0, 4.014, -1.419], [0.0, 8.028, -1.419], [-4.014, 4.014, -1.419], [-4.014, 10.034, 0.0], [0.0, 2.007, 0.0], [0.0, 6.021, 0.0], [-4.014, 2.007, 0.0], [-4.014, 6.021, 0.0], [-2.007, 6.021, 1.419], [-2.007, 10.034, 1.419], [-6.021, 6.021, 1.419], [2.007, 6.021, 1.419], [-2.007, 2.007, 1.419], [-2.007, 8.028, 2.838], [-6.021, 4.014, 2.838], [2.007, 4.014, 2.838], [2.007, 8.028, 2.838], [-2.007, 4.014, 2.838], [0.0, 4.014, 4.257], [0.0, 8.028, 4.257], [-4.014, 4.014, 4.257], [-4.014, 8.028, 4.257], [0.0, 0.0, 4.257], [0.035, 6.013, 5.678], [-4.004, 2.01, 5.689], [-4.036, 6.02, 5.664], [-4.027, 10.042, 5.699], [-0.008, 2.002, 5.686], [-2.005, 5.992, 7.025], [-2.006, 10.122, 7.095], [-6.03, 6.064, 7.104], [-2.001, 1.943, 7.124], [2.008, 5.978, 7.162], [-2.003, 8.037, 8.346], [-2.038, 3.991, 8.469], [-6.007, 4.116, 8.596], [2.089, 7.972, 8.623], [1.942, 3.975, 8.626], [-0.058, 8.039, 9.812], [-3.909, 8.063, 9.886], [-3.96, 4.088, 9.986], [-0.186, 3.931, 10.071], [-7.948, 4.084, 10.149], [-0.1, 10.017, 11.256], [-0.429, 6.093, 11.265], [-3.209, 10.021, 11.316], [-3.585, 6.117, 11.374], [-0.636, 1.969, 11.637], [2.272, 4.625, 11.916], [1.341, 9.261, 12.923], [-1.931, 6.48, 13.001], [-1.564, 9.616, 13.006], [0.683, 3.297, 13.124], [0.906, 6.093, 13.15], [-4.645, 6.969, 13.262], [-4.267, 9.764, 13.329], [-0.273, 7.869, 14.272], [2.531, 7.513, 14.297], [-1.032, 2.185, 14.382], [-3.889, 2.671, 14.394], [-0.712, 4.896, 14.414], [-6.261, 5.707, 14.455], [-3.463, 5.318, 14.476], [-2.688, 11.115, 14.483], [-2.982, 8.178, 14.497], [2.126, 4.561, 14.65], [1.36, 9.048, 15.812], [-1.794, 6.581, 15.891], [-1.413, 9.434, 15.89], [0.904, 6.275, 15.889], [-2.28, 3.764, 15.941], [-5.056, 4.174, 15.972], [0.471, 3.32, 15.956], [0.122, 0.599, 15.953], [-4.291, 9.87, 15.957], [-4.641, 6.963, 15.988], [2.514, 7.438, 17.367], [2.115, 4.602, 17.379], [-6.29, 5.797, 17.415], [-2.661, 11.009, 17.402], [-0.235, 7.839, 17.362], [-0.646, 5.0, 17.386], [-1.092, 2.168, 17.432], [-3.034, 8.219, 17.359], [-3.432, 5.401, 17.41], [-3.85, 2.554, 17.413], [0.951, 6.216, 18.86], [0.539, 3.408, 18.89], [0.122, 0.57, 18.883], [-4.299, 9.816, 18.815], [-1.836, 6.621, 18.866], [-2.253, 3.798, 18.876], [1.356, 8.988, 18.935], [-4.672, 7.032, 18.823], [-5.071, 4.191, 18.852], [-1.45, 9.391, 18.871], [2.557, 7.386, 20.374], [2.165, 4.613, 20.351], [-6.267, 5.81, 20.328], [-2.67, 11.011, 20.315], [-0.255, 7.795, 20.349], [-0.656, 5.007, 20.346], [-1.058, 2.181, 20.369], [-3.082, 8.218, 20.312], [-3.469, 5.421, 20.313], [-3.868, 2.592, 20.328], [0.922, 6.209, 21.84], [0.558, 3.396, 21.799], [0.174, 0.562, 21.818], [-4.22, 9.814, 21.842], [-1.883, 6.624, 21.796], [-2.294, 3.808, 21.793], [1.296, 9.013, 21.845], [-4.644, 7.007, 21.82], [-5.056, 4.198, 21.775], [-1.464, 9.415, 21.77]]}, "structure_relaxed_in_r2scan": {"lattice_angstrom": [[4.014, 8.028, 0.0], [-8.028, 4.014, 0.0], [-1.462, -4.21, 37.214]], "species": ["Ga", "Ga", "Ga", "Ga", "Ga", "Ga", "Ga", "Ga", "Ga", "Ga", "Ni", "Ni", "Ni", "Ni", "Ni", "Ni", "Ni", "Ni", "Ni", "Ni", "Ga", "Ga", "Ga", "Al", "Ga", "Al", "Al", "Ga", "Al", "Al", "Ni", "Al", "As", "As", "As", "As", "As", "Al", "Al", "Al", "Al", "Al", "As", "As", "As", "As", "As", "Al", "Al", "Al", "Al", "Al", "As", "As", "As", "As", "As", "Al", "Al", "Al", "Al", "Al", "As", "As", "As", "As", "As", "Al", "Al", "Al", "Al", "Al", "As", "As", "As", "As", "As", "Al", "Al", "Al", "Al", "Al", "As", "As", "As", "As", "As", "Al", "Al", "Al", "Al", "Al", "As", "As", "As", "As", "As", "Al", "Al", "Al", "Al", "Al", "As", "As", "As", "As", "As", "As", "Ni", "Ni", "Ni", "Ni", "Ni", "Ni", "Ni", "Ga", "Ga", "Ga", "Ga", "Ga", "Ga", "Ga", "Ga", "Ga", "Ga", "Ni", "Ni", "Ni", "Ni", "Ni", "Ni", "Ni", "Ni", "Ni", "Ni", "Ga", "Ga", "Ga", "Ga", "Ga", "Ga", "Ga", "Ga", "Ga", "Ga", "Ni", "Ni", "Ni", "Ni", "Ni", "Ni", "Ni", "Ni", "Ni", "Ni", "Ga", "Ga", "Ga", "Ga", "Ga", "Ga", "Ga", "Ga", "Ga", "Ga", "Ni", "Ni", "Ni", "Ni", "Ni", "Ni", "Ni", "Ni", "Ni", "Ni"], "cartesian_positions_angstrom": [[0.727, 9.228, -13.92], [-0.031, 3.573, -13.914], [-0.358, 0.788, -13.913], [0.356, 6.38, -13.93], [-5.549, 4.404, -13.856], [-5.103, 7.185, -13.878], [-4.745, 9.995, -13.899], [-1.996, 9.598, -13.856], [-2.45, 6.815, -13.872], [-2.894, 4.015, -13.836], [1.965, 7.602, -12.644], [1.621, 4.718, -12.579], [-1.693, 2.386, -12.481], [-6.7, 6.049, -12.422], [-1.298, 5.215, -12.43], [-3.063, 11.232, -12.394], [-0.874, 8.0, -12.358], [-4.502, 2.79, -12.204], [-3.477, 8.367, -12.233], [-3.978, 5.672, -12.1], [-0.371, 0.732, -11.117], [-4.755, 10.076, -11.141], [0.764, 9.091, -11.019], [-0.034, 3.567, -11.082], [0.378, 6.318, -11.057], [-2.776, 3.969, -10.902], [-5.265, 7.351, -10.87], [-5.633, 4.538, -10.802], [-2.32, 6.741, -10.722], [-2.034, 9.734, -10.523], [-1.615, 2.154, -9.769], [1.879, 6.126, -9.12], [-2.023, 8.022, -8.644], [-6.005, 3.704, -8.574], [-2.054, 4.144, -8.533], [-5.978, 7.807, -8.465], [2.011, 8.404, -8.298], [-0.036, 3.961, -7.151], [-4.039, 3.964, -7.124], [-3.954, 7.999, -7.097], [-0.083, 8.077, -7.081], [-7.936, 4.052, -7.087], [-0.028, 10.044, -5.635], [-4.006, 5.99, -5.682], [-4.008, 10.033, -5.695], [0.013, 2.022, -5.652], [0.007, 6.006, -5.728], [2.007, 6.021, -4.257], [-2.007, 2.007, -4.257], [-2.007, 6.021, -4.257], [-2.007, 10.034, -4.257], [-6.021, 6.021, -4.257], [2.007, 8.028, -2.838], [-2.007, 4.014, -2.838], [-2.007, 8.028, -2.838], [-6.021, 4.014, -2.838], [2.007, 4.014, -2.838], [-4.014, 8.028, -1.419], [4.014, 8.028, -1.419], [0.0, 4.014, -1.419], [0.0, 8.028, -1.419], [-4.014, 4.014, -1.419], [-4.014, 10.034, 0.0], [0.0, 2.007, 0.0], [0.0, 6.021, 0.0], [-4.014, 2.007, 0.0], [-4.014, 6.021, 0.0], [-2.007, 6.021, 1.419], [-2.007, 10.034, 1.419], [-6.021, 6.021, 1.419], [2.007, 6.021, 1.419], [-2.007, 2.007, 1.419], [-2.007, 8.028, 2.838], [-6.021, 4.014, 2.838], [2.007, 4.014, 2.838], [2.007, 8.028, 2.838], [-2.007, 4.014, 2.838], [0.0, 4.014, 4.257], [0.0, 8.028, 4.257], [-4.014, 4.014, 4.257], [-4.014, 8.028, 4.257], [0.0, 0.0, 4.257], [0.034, 6.018, 5.672], [-4.009, 2.009, 5.683], [-4.038, 6.023, 5.656], [-4.031, 10.043, 5.693], [-0.006, 2.001, 5.678], [-2.006, 6.005, 7.014], [-2.011, 10.127, 7.091], [-6.029, 6.067, 7.098], [-2.003, 1.944, 7.113], [2.006, 5.983, 7.157], [-2.019, 8.047, 8.345], [-2.041, 3.998, 8.434], [-6.015, 4.122, 8.587], [2.091, 7.976, 8.613], [1.939, 3.982, 8.613], [-0.059, 8.041, 9.798], [-3.926, 8.079, 9.893], [-3.954, 4.103, 9.959], [-0.202, 3.925, 10.04], [-7.956, 4.109, 10.146], [-0.063, 10.03, 11.222], [-0.432, 6.079, 11.224], [-3.221, 10.052, 11.298], [-3.586, 6.121, 11.351], [-0.636, 2.001, 11.632], [2.265, 4.622, 11.95], [1.336, 9.283, 12.888], [-1.922, 6.479, 12.959], [-1.549, 9.626, 12.94], [0.678, 3.291, 13.153], [0.839, 6.09, 13.151], [-4.604, 6.964, 13.268], [-4.237, 9.761, 13.329], [-0.278, 7.881, 14.281], [2.516, 7.492, 14.277], [-1.029, 2.178, 14.371], [-3.893, 2.672, 14.382], [-0.725, 4.894, 14.425], [-6.243, 5.698, 14.444], [-3.45, 5.315, 14.482], [-2.678, 11.105, 14.482], [-2.956, 8.186, 14.494], [2.139, 4.564, 14.641], [1.378, 9.055, 15.762], [-1.798, 6.584, 15.921], [-1.393, 9.438, 15.907], [0.898, 6.269, 15.889], [-2.286, 3.749, 15.912], [-5.053, 4.153, 15.942], [0.465, 3.312, 15.952], [0.124, 0.601, 15.922], [-4.297, 9.877, 15.961], [-4.624, 6.952, 15.976], [2.514, 7.456, 17.362], [2.11, 4.594, 17.372], [-6.287, 5.782, 17.414], [-2.656, 11.02, 17.405], [-0.211, 7.853, 17.363], [-0.655, 4.985, 17.391], [-1.095, 2.159, 17.435], [-3.037, 8.219, 17.362], [-3.442, 5.385, 17.419], [-3.837, 2.553, 17.426], [0.954, 6.219, 18.848], [0.544, 3.401, 18.886], [0.12, 0.564, 18.913], [-4.31, 9.819, 18.789], [-1.822, 6.62, 18.848], [-2.248, 3.795, 18.894], [1.378, 8.988, 18.982], [-4.682, 7.043, 18.817], [-5.076, 4.187, 18.875], [-1.447, 9.384, 18.869], [2.559, 7.373, 20.403], [2.164, 4.614, 20.373], [-6.26, 5.813, 20.349], [-2.667, 11.003, 20.329], [-0.253, 7.786, 20.356], [-0.652, 5.005, 20.356], [-1.051, 2.185, 20.399], [-3.088, 8.218, 20.311], [-3.467, 5.424, 20.322], [-3.874, 2.596, 20.348], [0.908, 6.207, 21.88], [0.56, 3.391, 21.833], [0.186, 0.553, 21.851], [-4.208, 9.809, 21.884], [-1.878, 6.634, 21.818], [-2.294, 3.813, 21.819], [1.275, 9.015, 21.873], [-4.618, 7.013, 21.859], [-5.053, 4.202, 21.809], [-1.477, 9.389, 21.778]]}}], "notes_on_the_results": {"notes": ["in cell 1 the two interfaces together are rich in the semiconductor's anions, as the search could choose among a face's endings and add atoms; a real contact with fewer to draw on could have another barrier", "the search could add or remove atoms at the chemical potentials given, as if from a reservoir, and the interface energy includes what that gained; had the two crystals been their only source, with pure elements left over, the same cells would give 1.28 J/m², or less if those elements reacted in turn"]}, "run_times": ["structure search with the learned potential PET-MAD, 4 runs (101 to 180 atoms): 367 to 831 s each on 16 vCPUs (AMD EPYC, Intel Xeon).", "r²SCAN relaxation in our DFT code, 2 runs (136 to 175 atoms): 247 to 524 s each on 16 vCPUs (AMD EPYC, Intel Xeon).", "r²SCAN single point in our DFT code (136 atoms): 746 s on 16 vCPUs (AMD EPYC).", "r²SCAN single point in our DFT code (175 atoms): 250 s on 60 vCPUs (Intel Xeon)."]}